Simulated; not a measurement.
{"formula": "Mg5Sn2Ge2", "space_group": "Cmce", "property": "plasma frequency and Fermi velocity", "method": {"name": "r²SCAN", "program": "The DFT code and BoltzTraP2 26.3.1", "known_error": "In our tests on 28 metals, its plasma frequencies missed the measured ones by 13% in the median and were mostly too high, most of all in the magnets Fe and FeSn, at 1.7 and 2.6 times the measured."}, "notes": ["BoltzTraP2 interpolated the bands from 4537 irreducible k-points. The sums over the Fermi surface are at 300 K, without spin–orbit coupling. The plasma frequency is Drude's, unscreened. All electrons are taken to have one mean free path λ, which isn't calculated. Correlations that make electrons heavier are left out.", "The remaining notes are on the crystal's structure and ground state.", "r²SCAN puts grey tin, the reference for Sn, about 0.1 eV per atom too far below white tin, the metal (against the real difference in Mehl et al., arXiv:2010.07168). So a metal's formation energy can be about 0.1 eV too high for each Sn atom, as our fit to measured intermetallics also finds, with a wide scatter. That changes its energy above the hull only where elemental Sn is a competing phase."], "structure": {"cell": {"a": 16.259, "b": 6.929, "c": 6.931}, "sites": [["Mg", "4a", 0, 0, 0], ["Mg", "16g", 0.1219, 0.1763, 0.3242], ["Sn", "8d", 0.2322, 0, 0], ["Ge", "8f", 0, 0.1283, 0.6283]], "relaxed_in": "r²SCAN", "starting_structure": "a calculated one from the Alexandria database"}, "values": {"plasma_frequency_eV": 4.24, "rms_fermi_velocity_1e5_m_per_s": 9.01, "resistivity_times_mean_free_path_1e-16_ohm_m2": 26.8, "lowest_plasma_frequency_eV": 0.96, "highest_plasma_frequency_eV": 5.34, "resistivity_times_mean_free_path_along_best_axis_1e-16_ohm_m2": 17.6, "resistivity_times_mean_free_path_along_worst_axis_1e-16_ohm_m2": 337}, "ground_state": {"method": "r²SCAN", "program": "dft", "energy_above_hull_meV_per_atom": 111, "magnetic_order": "none"}, "notes_on_the_results": {"notes": ["The plasma frequency is 5.34 eV along c, 4.95 along b and 0.96 along a, with a root mean square of 4.24. On their own k-mesh, these sums have 0.18 states per eV and atom at the Fermi level.", "The resistivity times λ is 17.6 × 10⁻¹⁶ Ω m² along c, 19.1 along b and 337 along a, with a harmonic mean of 26.8."]}, "run_times": {"this_property": ["r²SCAN single point with band energies, 13 runs (18 atoms, 120 k-points): from 7 s (bands at 42 k-points) to 1.8 min (bands at 1,513 k-points) on 16 vCPUs, summing to 11 min.", "BoltzTraP2, band interpolation and Boltzmann transport, 5 runs (18 atoms, 7 bands): from 5 s (42 irreducible k-points) to 17 s (1,670 irreducible k-points) on 4 vCPUs (Intel Xeon), summing to 43 s.", "BoltzTraP2, band interpolation and Boltzmann transport (18 atoms, 7 bands, 4,537 irreducible k-points): 66 s on 32 vCPUs (AMD EPYC).", "Together these used 3.5 vCPU-hours."]}}